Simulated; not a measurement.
{"formula": "Pd4AuIn", "space_group": "C2/m", "property": "band gap", "method": {"name": "HSE06, without phonons or spin–orbit coupling", "program": "dft", "known_error": "In our tests HSE06 closed several narrow gaps, of up to 0.3 eV, and an optical one of 0.75 eV. A zero can also be false where the real crystal has a lower symmetry."}, "values": {"band_gap_eV": 0.0, "band_gap_with_spin_orbit_eV": null}, "structure": {"cell": {"a": 8.897, "b": 3.942, "c": 5.772, "beta": 108.14}, "sites": [["Pd", "4i", 0.3328, 0, 0.1676], ["Pd", "4i", 0.3346, 0, 0.6667], ["Au", "2a", 0, 0, 0], ["In", "2c", 0, 0, 0.5]], "relaxed_in": "r²SCAN", "starting_structure": "a calculated one from the Alexandria database"}, "ground_state": {"method": "r²SCAN", "program": "dft", "energy_above_hull_meV_per_atom": 18, "band_gap_eV": 0.0, "band_gap_with_spin_orbit_eV": 0.0, "magnetic_order": "none"}, "notes_on_the_results": {"notes": ["HSE06 with spin–orbit coupling wasn't run, since so plain a metal would have no gap with it either."]}, "run_times": {"this_property": ["HSE06 single point with band energies (6 atoms, 192 k-points, bands at 11 k-points): 25 s on 16 vCPUs (AMD EPYC)."]}}